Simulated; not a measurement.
{"formula": "PbAl2Se2S2", "space_group": "Cccm", "property": "spin–orbit splittings at the band edges", "method": {"name": "r²SCAN with spin–orbit coupling", "program": "dft", "known_error": "In our tests on 11 semiconductors with no atom heavier than tellurium, r²SCAN's split-off energies were typically 5% under the measured ones (in Carrier and Wei, arXiv:cond-mat/0403409), while its gaps are usually too narrow, and its spin splittings have had only one test against measurement (Sakano et al., arXiv:1205.3005)."}, "notes": ["The bands, and so the gap, were made self-consistent with spin–orbit coupling, with no atom moved.", "The crystal has an inversion, which with time reversal keeps every level twofold, so no band's spins are split.", "Coordinates of k are in the reciprocal axes of the conventional cell.", "The remaining notes are on the crystal's structure and ground state.", "The gap in r²SCAN+rVV10 is typically 20 to 30% too narrow, by our tests.", "With spin–orbit coupling a gap in r²SCAN+rVV10 is usually too narrow, so it needn't be nearer the real one than the gap without."], "values": {"r²SCAN_gap_without_the_coupling_eV": 2.67, "r²SCAN_gap_with_the_coupling_eV": 2.07, "valence_top_at": "zone-boundary point k = (0, 1, 0)", "conduction_bottom_at": "zone-boundary point k = (0, 1, 0)", "valence_spin_splitting_meV": 0, "valence_spin_splitting_coefficient_α_eV_Å": 0, "conduction_spin_splitting_meV": 0, "conduction_spin_splitting_coefficient_α_eV_Å": 0}, "structure": {"cell": {"a": 6.079, "b": 10.514, "c": 10.756}, "sites": [["Pb", "4a", 0, 0, 0.25], ["Al", "8l", 0.0076, 0.2624, 0], ["Se", "8k", 0.25, 0.25, 0.3312], ["S", "8l", 0.2301, 0.0873, 0]], "relaxed_in": "r²SCAN+rVV10", "starting_structure": "a calculated one, made by putting other elements into a structure from the Materials Project or the Crystallography Open Database and relaxing it with the learned potential PET-OMat"}, "ground_state": {"method": "r²SCAN+rVV10", "program": "dft", "energy_above_hull_meV_per_atom": 17, "magnetic_order": "none"}, "notes_on_the_results": {"notes": ["Without the coupling, neither edge is a threefold level that lies clear of the other bands, so no split-off energy is given."]}, "run_times": {"this_property": ["r²SCAN single point, 2 runs (14 atoms): 6 s (32 k-points) and 13 s (108 k-points) on 4 vCPUs (AMD EPYC).", "r²SCAN single point with band energies (14 atoms, 32 k-points, bands at 56 k-points): 7 s on 16 vCPUs (AMD EPYC).", "r²SCAN single point with band energies (14 atoms, 32 k-points, bands at 4 k-points): 9 s on 4 vCPUs (AMD EPYC).", "r²SCAN+SOC single point with band energies (14 atoms, 32 k-points, with a search for the band edges over many further k-points): 10 s on 16 vCPUs (AMD EPYC).", "Together these used 6.4 vCPU-minutes."]}}